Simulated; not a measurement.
{"formula": "CuB2O4", "space_group": "I-42d", "property": "the electronic and static permittivities, Born charges and optical vibrations at Γ", "method": {"name": "the dielectric response, starting from the crystal as relaxed in r²SCANh", "program": "our DFT code", "run_in": "r²SCAN, with HSE06's ε∞", "as_run": ["A magnet's response isn't set up here in r²SCANh, so the crystal was relaxed again in r²SCAN. Its cell is then 0.7% larger, and its gap on the k-mesh is 1.44 eV."], "in_general": "Perturbation theory gives the electronic permittivity and, except in most magnets, the Born charges. Where it can't take the ground state's functional, another stands in. Harmonic vibrations give the ions' part. Against measurements, r²SCAN's electronic permittivity was typically 5% off (HSE06's 2%), at worst 31% high or 66% low, and the top frequency 3%. Across 120 crystals, r²SCAN's static permittivity was typically 4% off below 20, and 21% above. Our DFT code gives the electrons' response and force constants. A repeat uses VASP. Our own scripts take slopes where runs give only forces or Berry phases, impose symmetry and sum rules, find the modes, and apply Gonze and Lee's formulas.", "caveats": ["Our DFT code calculated the vibrations at Γ and the Born charges in r²SCAN, from the forces and the Berry phases with atoms moved, for the relaxed crystal, in its magnetic order and averaged over that order's domains. Perturbation theory here doesn't take that functional with spin, so the electronic permittivity is HSE06's, on the same structure. In our tests HSE06's electronic permittivity was 5% below the measured one in MnO, and 7 to 25% below PBEsol+U's in four oxides."]}, "notes": ["A magnet's response isn't set up here in r²SCANh, so the crystal was relaxed again in r²SCAN. Its cell is then 0.7% larger, and its gap on the k-mesh is 1.44 eV.", "Our DFT code calculated the vibrations at Γ and the Born charges in r²SCAN, from the forces and the Berry phases with atoms moved, for the relaxed crystal, in its magnetic order and averaged over that order's domains. Perturbation theory here doesn't take that functional with spin, so the electronic permittivity is HSE06's, on the same structure. In our tests HSE06's electronic permittivity was 5% below the measured one in MnO, and 7 to 25% below PBEsol+U's in four oxides."], "values": {"electronic_permittivity": "3.15 (in HSE06, on the structure from r²SCAN)", "static_permittivity": 5.9, "refractive_index": "1.774 (in HSE06, on the structure from r²SCAN)", "birefringence": "0.024 (in HSE06, on the structure from r²SCAN)", "lowest_optical_vibration_at_Γ_in_cm⁻¹": "110 (in r²SCAN)", "highest_vibration_at_Γ_without_the_longitudinal_shift_in_cm⁻¹": "1197 (in r²SCAN)", "highest_vibration_at_Γ_with_the_longitudinal_shift_in_cm⁻¹": 1223}, "structure": {"cell": {"a": 11.457, "c": 5.612}, "sites": [["Cu", "4a", 0, 0, 0], ["Cu", "8d", 0.4183, 0.25, 0.125], ["B", "8d", 0.9996, 0.25, 0.125], ["B", "16e", 0.1478, 0.6851, 0.4472], ["O", "8d", 0.2528, 0.25, 0.125], ["O", "8d", 0.5837, 0.25, 0.125], ["O", "16e", 0.0694, 0.6587, 0.2451], ["O", "16e", 0.0741, 0.188, 0.298]], "relaxed_in": "r²SCANh", "starting_structure": "a measured one from the Crystallography Open Database"}, "notes_on_the_results": {"notes": ["Electronic permittivity ε∞, with the ions held: 3.18 in the plane of a and b and 3.09 along c, with a mean of 3.15. Well below the gap and above the vibrations, the mean gives a refractive index of 1.774, and the birefringence is 0.024, with the lower index for a field along c.", "Born charges in e, as means over directions, with their range over an element's sites: Cu +1.91 to +1.93, B +2.47 to +2.50, O −1.77 to −1.65.", "Static permittivity, with the ions free and the cell held: 5.81 in the plane of a and b and 5.98 along c, with a mean of 5.87. Of the 2.72 that the ions add to the mean, 0.31 comes from the vibration at 986 cm⁻¹ (kinetic energy 79% B and 21% O), 0.29 from that at 928 cm⁻¹ (55% O and 44% B) and 0.28 from that at 302 cm⁻¹ (58% O and 35% Cu). The lowest vibration that adds 0.1 or more is at 210 cm⁻¹ (58% O, 30% Cu and 13% B), and adds 0.10. The polar vibrations' mean frequency, weighted by what each adds and taken over inverse squares, is 429 cm⁻¹.", "Optical vibrations at Γ, without the longitudinal shift, run from 110 to 1197 cm⁻¹, and number 123. The lowest one's kinetic energy is 73% Cu and 23% O, and the highest one's 79% B and 21% O. With the field that a long polar wave brings, the highest frequency in any direction is 1223 cm⁻¹, and that vibration's kinetic energy is 67% B and 33% O.", "For comparison, the crystal was relaxed again and calculated wholly in PBEsol, with a U of 7 eV on Cu. Its volume there is 0.3% larger. That gives a mean electronic permittivity of 3.83 and a static one of 6.55, with the lowest vibration at 106 cm⁻¹."]}, "run_times": {"this_calculation": ["Our DFT code, r²SCAN relaxation (42 atoms, 24 k-points, spin-polarised, 5 steps): 33 s on 16 vCPUs (Intel Xeon).", "Our DFT code, r²SCAN single point (42 atoms, 160 k-points, spin-polarised): 77 s on 16 vCPUs (Intel Xeon).", "Our DFT code, r²SCAN single point with band energies, 2 runs (42 atoms, 160 k-points, spin-polarised): 44 s (bands at 12 k-points) and 58 s (bands at 37 k-points) on 16 vCPUs (AMD EPYC).", "Our DFT code, r²SCAN finite-difference Γ-point phonons with their ground state (42 atoms, 81 k-points, spin-polarised): 49 min on 16 vCPUs (AMD EPYC).", "Our DFT code, r²SCAN single point with Berry-phase polarisation, 65 runs (42 atoms, 7×7×7 k-mesh, spin-polarised): 8.3 to 35 min each on 16 vCPUs, summing to 21 h.", "Our DFT code, HSE06 single point (42 atoms, 24 k-points, spin-polarised): 2.3 min on 16 vCPUs (Intel Xeon).", "Our DFT code, HSE06 DFPT permittivity and Born charges with their ground state (42 atoms, 24 k-points, spin-polarised): 19 min on 32 vCPUs (AMD EPYC).", "Our DFT code, PBEsol+U single point, 2 runs (42 atoms, 24 k-points, spin-polarised): 16 to 17 s each on 4 vCPUs (AMD EPYC).", "Our DFT code, PBEsol+U single point (42 atoms, 160 k-points, spin-polarised): 54 s on 16 vCPUs (Intel Xeon).", "Our DFT code, PBEsol+U search for the lowest filling of the orbitals (42 atoms, 3×3×3 k-mesh, spin-polarised, light settings): 28 s on 4 vCPUs (AMD EPYC).", "Our DFT code, PBEsol+U relaxation (42 atoms, 24 k-points, spin-polarised, 4 steps): 20 s on 16 vCPUs (AMD EPYC).", "Our DFT code, PBEsol+U single point with band energies, 2 runs (42 atoms, 160 k-points, spin-polarised): 34 s (bands at 12 k-points) and 45 s (bands at 37 k-points) on 16 vCPUs (AMD EPYC).", "Our DFT code, PBEsol+U DFPT Γ-point phonons, permittivity and Born charges with their ground state (42 atoms, 45 k-points, 96-point k-mesh for the field's response in a reduced basis, spin-polarised): 63 min on 16 vCPUs (AMD EPYC).", "Together these used 371 vCPU-hours."]}}